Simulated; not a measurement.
{"formula": "La4N2SeS2", "space_group": "C2/m", "property": "band gap", "method": {"name": "HSE06, without phonons or spin–orbit coupling, but for the values that name the coupling", "program": "dft", "known_error": "In our tests on 150 semiconductors to which it gave 1 to 4 eV, HSE06 missed the measured gap by 0.3 eV on average, and was up to about 1 eV too narrow in ionic ones."}, "notes": ["Coordinates of k are in the reciprocal axes of the conventional cell."], "structure": {"cell": {"a": 16.32, "b": 3.981, "c": 7.973, "beta": 120.31}, "sites": [["La", "4i", 0.2273, 0, 0.2868], ["La", "4i", 0.4779, 0, 0.6978], ["N", "4i", 0.3281, 0, 0.6271], ["Se", "2a", 0, 0, 0], ["S", "4i", 0.1182, 0, 0.6852]], "relaxed_in": "r²SCAN+rVV10", "starting_structure": "a calculated one from the Alexandria database"}, "values": {"band_gap_eV": 1.67, "gap_type": "direct", "valence_top_at": "Γ", "conduction_bottom_at": "Γ", "least_direct_gap_eV": 1.67, "band_gap_with_spin_orbit_eV": 1.66}, "ground_state": {"method": "r²SCAN+rVV10", "program": "dft", "energy_above_hull_meV_per_atom": 95, "band_gap_eV": 1.2, "magnetic_order": "none"}, "notes_on_the_results": {"notes": ["The conduction bands are as low at the zone-boundary point k = (1, 0, 0), to within 0.01 eV.", "The gap with spin–orbit coupling is HSE06's, less the 0.01 eV that the coupling takes from the gap in r²SCAN on this structure."]}, "run_times": {"this_property": ["HSE06 single point with band energies (9 atoms, 80 k-points, bands at 5 k-points): 22 s on 16 vCPUs (AMD EPYC).", "r²SCAN single point, 2 runs (9 atoms): 10 s (48 k-points) and 18 s (200 k-points) on 4 vCPUs (AMD EPYC).", "r²SCAN single point with band energies, 2 runs (9 atoms, 48 k-points): 12 s (bands at 10 k-points) and 20 s (bands at 86 k-points) on 4 vCPUs (AMD EPYC).", "r²SCAN+SOC single point with band energies (9 atoms, 48 k-points, with a search for the band edges over many further k-points): 18 s on 16 vCPUs (AMD EPYC).", "Together these used 15 vCPU-minutes.", "Of these, the runs added for a study of the band edges with spin–orbit coupling (methods run: r²SCAN, r²SCAN+SOC) used 8.8 vCPU-minutes.", "A calculation may also rest on runs that weren't added for it."]}}